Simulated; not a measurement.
{"formula": "SrZrGe2O7", "space_group": "C2", "property": "refractive index and optical absorption", "method": {"name": "r²SCAN by independent particles, moved to HSE06's gap, without excitons, local fields, phonons or spin–orbit coupling", "program": "dft", "known_error": "In our tests on 54 crystals with direct gaps over 1.2 eV, it missed the refractive index measured below the gap by 3% on average, while Abbe numbers were about a quarter too high, and absorption near the edge was often only half the measured."}, "notes": ["The remaining notes are on the crystal's structure and ground state.", "The gap in r²SCAN is typically 20 to 30% too narrow, by our tests."], "structure": {"cell": {"a": 7.211, "b": 8.888, "c": 4.859, "beta": 100.09}, "sites": [["Sr", "2a", 0, 0, 0], ["Zr", "2a", 0, 0.5952, 0], ["Ge", "4c", 0.2166, 0.2725, 0.4275], ["O", "2b", 0, 0.1961, 0.5], ["O", "4c", 0.1225, 0.7788, 0.2642], ["O", "4c", 0.1776, 0.4395, 0.2353], ["O", "4c", 0.2182, 0.6301, 0.7848]], "relaxed_in": "r²SCAN", "starting_structure": "a calculated one from the Open Quantum Materials Database"}, "values": {"refractive_index_at_long_wavelengths": 1.8, "electronic_permittivity": 3.23, "refractive_index_at_589_nm": 1.82, "refractive_index_at_589_nm_by_polarisation": {"at 14° from c": 1.8, "along b": 1.82, "at 24° from a": 1.84}, "birefringence_at_long_wavelengths": 0.04, "birefringence_at_589_nm": 0.042, "abbe_number": 46, "onset_of_direct_absorption_at_1_per_μm_eV": 5.94, "onset_above_band_gap_eV": 0.13, "onset_of_direct_absorption_at_10_per_μm_eV": 6.64, "direct_absorption_at_589_nm_per_μm": 0, "efficiency_of_an_ideal_solar_cell_0.5_μm_thick_by_direct_absorption_percent": 0.0}, "ground_state": {"method": "r²SCAN", "program": "dft", "energy_above_hull_meV_per_atom": 12, "magnetic_order": "none"}, "notes_on_the_results": {"notes": ["Every transition is moved up by 1.15 eV, which makes the least direct gap 5.81 eV, as in HSE06. That is also its band gap.", "The transition across r²SCAN's least direct gap, at Γ, is allowed: its Kane energy 2|p|²/m is 1.23 eV, as a mean over polarisations.", "Some polarisation reaches 1 per μm at 5.83 eV, and at 6.37 eV all of them do, a spread of 0.54 eV. The first polarisation lies at 38° from c and the last at 50° from c, 88° apart.", "Up to 13 eV, the mean ε₂, smoothed, has peaks of 4.8 at 7.8 eV and 3.6 at 11.6 eV.", "The onsets share the error of HSE06's gap. In our tests on crystals other than halides to which it gave 4 to 6 eV, HSE06 missed 14 measured band gaps by 0.4 eV on average, nearly always too narrow, and 28 edges of absorption by as much, either way."]}, "run_times": {"this_property": ["HSE06 single point with band energies (11 atoms, 36 k-points, bands at 5 k-points): 25 s on 16 vCPUs (AMD EPYC).", "r²SCAN single point with independent-particle optics, 2 runs (11 atoms, 120 k-points): 20 s (1 k-point for the optics, 32 empty bands) and 3.1 min (44 empty bands) on 4 vCPUs (AMD EPYC).", "Together these used 20 vCPU-minutes."]}}